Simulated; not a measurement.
{"formula": "MgCdZn2Te4", "space_group": "I-42m", "property": "surface energy and band edges", "of": {"face": "(1 0 2)", "termination": "MgCdZn2Te4, with MgCdZn2Te4 at 2.23 Å beneath it as cut"}, "method": {"name": "r²SCAN+rVV10 on a slab, with HSE06 for the band edges that are marked so", "program": "dft", "known_error": "In our tests on ten faces, ionisation energies were on average 0.4 eV off in HSE06 and 0.8 in r²SCAN, and up to 1.1 and 1.7 too low (MgO), and seven faces' affinities 0.3 and 0.4 eV off on average, and up to 0.9 and 1.2; the surface energy is untested."}, "notes": ["The cut breaks 3.6 Zn–Te (2.65 Å), 1.8 Cd–Te (2.81 Å) and 1.8 Mg–Te (2.77 Å) bonds per nm², for the two new faces together.", "The slab is bare and stoichiometric. A learned potential (PET-OMat) chose its cut and starting positions, from which r²SCAN+rVV10 relaxed it, with its middle held. A reconstruction may have been missed.", "The remaining notes are on the crystal's structure and ground state.", "The gap in r²SCAN+rVV10 is typically 20 to 30% too narrow, by our tests.", "With spin–orbit coupling a gap in r²SCAN+rVV10 is usually too narrow, so it needn't be nearer the real one than the gap without."], "values": {"surface_energy_J_per_m2": 0.42, "ionisation_energy_eV": 5.59, "electron_affinity_eV": 3.77, "ionisation_energy_hse06_eV": 5.83, "electron_affinity_hse06_eV": 3.58, "gap_at_face_eV": 1.82, "tensile_surface_stress_averaged_over_directions_N_per_m": 0.2, "outer_atoms_move_out_from_slab_middle_A": {"Te": 0.19, "Zn": -0.59, "Cd": -0.55, "Mg": -0.5}}, "structure": {"cell": {"a": 6.249, "c": 12.684}, "sites": [["Mg", "2a", 0, 0, 0], ["Cd", "2b", 0, 0, 0.5], ["Zn", "4d", 0, 0.5, 0.25], ["Te", "8i", 0.2469, 0.2469, 0.134]], "relaxed_in": "r²SCAN+rVV10", "starting_structure": "a calculated one from the Alexandria database", "slab": {"atoms": 64, "thickness_A": 17.8, "surface_cell": {"a": 6.25, "b": 17.81, "gamma": 90.0}}}, "ground_state": {"method": "r²SCAN+rVV10", "program": "dft", "energy_above_hull_meV_per_atom": 17, "magnetic_order": "none"}, "notes_on_the_results": {"notes": ["The values leave out spin–orbit coupling, which takes the crystal's gap from 1.82 to 1.55 eV, and can move both band edges."]}, "run_times": {"this_property": ["The learned potential PET-OMat, first guess at the structure, which DFT may not use (8 atoms): 8 s on 4 vCPUs (Intel Xeon).", "The learned potential PET-OMat, screening and relaxations of candidate slabs, 3 runs (at most 128 atoms): from 36 s (1 face) to 5.5 min (13 faces) on 16 vCPUs (AMD EPYC), summing to 6.7 min.", "r²SCAN+rVV10 single point, 5 runs (cell with vacuum): from 18 s (24 atoms, 9 k-points) to 83 s (64 atoms, 8 k-points) on 16 vCPUs (AMD EPYC), summing to 3.0 min.", "r²SCAN+rVV10 single point, 8 runs: from 11 s (8 atoms, 4×4×4 k-mesh) to 1.8 min (40 atoms, 8 k-points, cell with vacuum) on 4 vCPUs, summing to 4.7 min.", "r²SCAN+rVV10 relaxation in a fixed cell, 5 runs (cell with vacuum): from 13 s (16 atoms, 9 k-points, 5 steps) to 71 s (64 atoms, 3 k-points, 5 steps) on 16 vCPUs (AMD EPYC), summing to 3.2 min.", "r²SCAN+rVV10 relaxation in a fixed cell (40 atoms, 3 k-points, cell with vacuum, 4 steps): 2.0 min on 4 vCPUs (AMD EPYC).", "r²SCAN+rVV10 single point with band energies, 3 runs (cell with vacuum): from 31 s (24 atoms, 16 k-points, bands at 16 k-points) to 2.9 min (64 atoms, 8 k-points, bands at 14 k-points) on 16 vCPUs (AMD EPYC), summing to 4.5 min.", "r²SCAN+rVV10 single point with band energies, 2 runs (8 atoms, bands at 1 k-point): 9 s (32 k-points) and 10 s (75 k-points) on 4 vCPUs (AMD EPYC).", "HSE06 single point with band energies (8 atoms, 75 k-points, bands at 3 k-points): 30 s on 16 vCPUs (AMD EPYC).", "HSE06 single point, 2 runs (4 k-points, cell with vacuum): 2.7 min (16 atoms) and 6.1 min (24 atoms) on 16 vCPUs (AMD EPYC).", "HSE06 single point (40 atoms, 2 k-points, cell with vacuum): 8.8 min on 32 vCPUs (AMD EPYC).", "Together these used 12 vCPU-hours.", "These runs were for 3 cuts of its faces together."]}}